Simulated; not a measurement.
{"formula": "CuNiSbS3", "space_group": "P2_12_12_1", "property": "point defect", "of": {"defect": "F on S's site", "site": ["S", "4a", 0.2146, 0.1253, 0.9094]}, "method": {"name": "r²SCAN supercell at one k-point, searched from several starting structures in PBEsol, corrected for its size, and set against HSE06's band edges", "program": "VASP 6.6.1, with our DFT code for the band edges and the permittivity, and pydefect 0.10.1 for the correction", "known_error": "Twenty donors' levels were 0.15 eV from measured ones on average, but the seven deeper than 0.1 eV were 0.4 off and the worst 1.4; formation energies were 0.5 eV off for Schottky and Frenkel pairs, nearly all in halides, and a like calculation of neutral oxygen vacancies was 0.8 eV off."}, "notes": ["Charges from +1 to −1 were calculated, in a supercell of 96 atoms whose images lie 12.3 Å apart. There, at one mean-value k-point, away from Γ, VASP relaxed 13 defect structures with PBEsol, and then, with r²SCAN, the best at each charge that the defect held. A relaxation stops, often at its first step in the second functional, once it is predicted to gain under 4 meV more in the first or 8 meV in the second, and that gain is counted. One that runs out of steps may have up to 50 meV left. The size correction (after Kumagai and Oba) uses a static permittivity of 22 to 29 by axis, from our DFT code's perturbation theory with r²SCAN. That functional gives this crystal a direct gap of only 0.50 eV, so the permittivity is a rough one, from a coarse k-mesh that avoids the points of high symmetry. Of three sites it is on the one that is lowest at a charge of +1, by 0.29 and 0.40 eV in PBEsol. Its other charges were started only there, and on another site its levels may differ.", "F₂ is taken as no richer than at 1000 K and 1 bar, and all else is at 0 K.", "The remaining notes are on the crystal's structure and ground state.", "r²SCAN puts Cu's and Ag's filled d levels too high, so such a compound's gap is typically 0.6 to 1.1 eV too narrow, and can close."], "caution": "Some of these results are doubtful; see the notes after them.", "values": {"host_band_gap_eV": 1.42, "stable_charges": [1, 0, -1], "transition_levels": [{"charges": "+1/0", "above_valence_band_eV": 0.73, "below_conduction_band_eV": 0.69}, {"charges": "0/-1", "above_valence_band_eV": 1.19, "below_conduction_band_eV": 0.23}], "formation_energy_with_fermi_level_at_valence_band_top_eV": {"+1": 0.5, "0": 1.24, "-1": 2.42}, "formation_energy_with_fermi_level_in_mid_gap_eV": 1.21, "growth_for_these_energies": {"favours_the_defect": "most", "chemical_potentials_from_elements_at_0_K_eV": {"F": -3.28, "S": -0.52}, "in_equilibrium_with": ["solid Cu₉Sb₄S₁₂ (structure by analogy)", "solid NiSbS from the Materials Project", "solid SbF₃ from the Materials Project", "solid NiS"]}, "unpaired_electrons": {"+1": 0, "0": 1, "-1": 0}, "capture_of_a_carrier": {"charge_before": 0, "captures": "hole", "zero_phonon_line_eV": 0.73, "relaxation_energy_eV": 0.15, "mean_phonon_energy_meV": 29, "huang_rhys_factor": 5.4, "classical_barrier_to_nonradiative_capture_eV": 0.54, "emission_peak_if_radiative_eV": 0.58, "emission_width_at_300_K_eV": 0.22}}, "structure": {"cell": {"a": 4.907, "b": 7.44, "c": 12.326}, "sites": [["Cu", "4a", 0.0201, 0.1209, 0.4366], ["Ni", "4a", 0.0081, 0.6291, 0.7488], ["Sb", "4a", 0.0458, 0.1275, 0.1331], ["S", "4a", 0.2146, 0.1253, 0.9094], ["S", "4a", 0.223, 0.6296, 0.9075], ["S", "4a", 0.2191, 0.3768, 0.7045]], "relaxed_in": "r²SCAN", "starting_structure": "a calculated one from the Materials Project"}, "ground_state": {"method": "r²SCAN", "program": "our DFT code", "energy_above_hull_meV_per_atom": 0, "magnetic_order": "none"}, "notes_on_the_results": {"notes": ["Aligned by the mean electrostatic potential, HSE06's valence-band top lies 0.59 eV below r²SCAN's, and its conduction-band bottom 0.35 eV above r²SCAN's, whose gap is 0.48 eV with the supercell's settings. These values leave out spin–orbit coupling, which narrows the ground state's gap by 0.02 eV. Unless it is said below, a deep level stays put while those edges move, so its depth changes by that edge's shift.", "At a charge of +1, it has 1 Ni at 2.08 Å and 1 Sb at 2.12 Å, where S had 1 Ni at 2.24 Å, 1 Cu at 2.27 Å and 1 Sb at 2.51 Å (of which 1 Cu is now 3.17 Å away), and lies 0.4 Å off the site. At a charge of 0, with one unpaired electron and 74% of the atoms' spin on one Ni, it has 1 Sb at 2.09 Å and 1 Ni at 2.19 Å, where S had 1 Ni at 2.24 Å, 1 Cu at 2.27 Å and 1 Sb at 2.51 Å (of which 1 Cu is now 3.11 Å away), and lies 0.4 Å off the site. At a charge of −1, it has 2 Sb at 2.12 to 2.25 Å, where S had 1 Ni at 2.24 Å, 1 Cu at 2.27 Å and 1 Sb at 2.51 Å (of which 1 Cu is now 3.30 Å away and 1 Ni is now 3.18 Å away), and lies 1.0 Å off the site, and one Sb atom has moved 1.0 Å towards the defect's site.", "At a charge of 0 the defect can capture a hole from the valence-band top, which frees 0.73 eV. The atoms then move, by 2.3 amu^½ Å in mass-weighted distance, and give 0.15 eV to phonons, so the emission peaks at 0.58 eV. Of that relaxation, 0.03 eV is the correction for the cell's size, mostly for the ions' polarisation beyond it. The motion and its forces are only those within the cell. By the forces that set off that motion, the phonons' mean energy is 29 meV, and so the Huang–Rhys factor is 5.4. That makes the band 0.16 eV wide at half its height in the cold, and 0.22 eV at 300 K. The two states' parabolas cross 0.54 eV up, which is the classical barrier to capture without light. Any error in HSE06's gap passes into these energies. Stiff modes rule the phonons' mean energy, so the Huang–Rhys factor is a lower bound. In our tests in GaN, this method's emission peaks were 0.15 to 0.9 eV too low.", "At a charge of −1 the extra electrons spread widely from each of the search's usual starting structures that settled in PBEsol, whose conduction band lies too low. So four distorted starting structures were relaxed again at a k-point where that band lies 0.23 eV higher. The lowest structure that kept those electrons localised was relaxed in r²SCAN at the usual k-point, and kept them there too.", "The level (0/−1) lies inside r²SCAN's own conduction band, and would leave the gap if it moved with that edge to HSE06's. Only the nearest neighbours are listed, so longer bonds may be left out."]}, "run_times": {"this_property": ["Our DFT code, r²SCAN single point (24 atoms, 24 k-points): 29 s on 4 vCPUs (AMD EPYC).", "Our DFT code, HSE06 single point with band energies (24 atoms, 54 k-points, bands at 5 k-points): 7.3 min on 32 vCPUs (AMD EPYC).", "Our DFT code, r²SCAN single point with band energies (24 atoms, 48 k-points, bands at 4 k-points): 46 s on 4 vCPUs (AMD EPYC).", "Our DFT code, r²SCAN DFPT permittivity and Born charges with their ground state (24 atoms, 30 k-points): 20 min on 16 vCPUs (AMD EPYC).", "Our DFT code, r²SCAN DFPT Γ-point phonons with their ground state (24 atoms, 30 k-points): 3.2 h on 16 vCPUs (AMD EPYC).", "pydefect, finite-size charge corrections, 18 runs: 2 to 4 s each on 4 vCPUs (AMD EPYC), summing to 47 s.", "Its runs, timed or not, include those on the perfect crystal, and any on an element, but not those behind its hull of competing phases."]}}